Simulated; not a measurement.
{"material": "amorphous SiO₂/largely crystalline HfO₂ with an oxide layer of 75% Ba and 25% Dy", "family": "dipole layers between amorphous silica and largely crystalline hafnia", "design": {"dopant": "Ba", "codopant": "Dy", "share": 25}, "added_cations_1e14_per_cm2": {"Ba": 5.44, "Dy": 1.81}, "method": "Learned potentials made this structure. NEP89 quenched the two films, and PET-MAD relaxed them, and then, with every mass set to 25 u, melted the middle of the stack at 5000 K, held it at 3200 K for 4.5 ps, cooled it to 1400 K in 9 ps and then to 100 K, and relaxed it. r²SCAN in our DFT code at 500 eV (PAW, Γ point, dipole correction) then relaxed it for up to 12 steps, towards 0.12 eV/Å. Atoms tagged 0 stayed where the potentials put them, and those tagged 2 moved as one body. The undoped stacks' and crystalline oxides' values were calculated beforehand in our DFT code, with the same PAW files. A threshold shift is the vacuum step of a blank, which is the same stack with a layer of HfO₂, less this stack's. The learned potential is poor for open 4f shells, so it melted Y in place of Dy, and only the DFT relaxation tells the two apart. There Dy is trivalent, with its 4f electrons held in the core, so their levels are left out of the gap.", "check_against_measurements": "This method missed its check: for six elements, differences between mean shifts were 0.32 V off, where 0.25 was allowed and predicting no change gives 0.44. That supports a large change's direction, and not its size. The other quantities are unchecked. No measured shift was compared for Ba. Measured with Dy alone, in other stacks: about −0.25 V from a 1 nm cap, of which an unknown share reached the interface (Van Elshocht et al., Journal of Vacuum Science and Technology B 27, 209, 2009).", "limits": "There is no silicon channel, gate metal or fixed charge, and the layer was put at the interface by hand. The potentials have no explicit long-range electrostatics. PET-MAD's energies favour large dipoles more than r²SCAN's do, so it probably exaggerates differences between layers. The slab's free faces can set its gap. The melt's height is fixed by an assumed volume for each oxide, which the added thickness mostly repeats.", "note": "This is one small glass. Its step scatters from glass to glass by 0.6 to 1.2 V, depending on the layer, so only the mean of many is a prediction. A state's shares are as our DFT code divides it among the atoms, and another division would give other shares.", "caution": "Some of these results are doubtful; see the notes after them.", "zero_of_the_shifts": "The blank only adds HfO₂ to HfO₂, which should shift nothing, yet its vacuum step lies 0.26 ± 0.05 V from that of the stack with no layer, for an unknown cause. So the zero of these shifts is unsure by about that much, and those from the blank were mostly more negative than the measured ones.", "threshold_shift_of_all_cells_V": {"mean": -1.202, "standard_error": 0.08, "cells": 128, "mean_from_the_stack_with_no_layer": -0.937}, "r2SCAN": {"vacuum_step_hafnia_less_silica_eV": -1.728, "slab_gap_eV": 3.443, "highest_filled_state_shares": {"O": 0.94, "Si": 0.05, "Hf": 0.0, "Ba": 0.0, "Dy": 0.0}, "lowest_empty_state_shares": {"O": 0.45, "Si": 0.0, "Hf": 0.48, "Ba": 0.06, "Dy": 0.0}, "threshold_shift_V": 0.14, "largest_force_left_eV_per_angstrom": 0.737, "dopants": {"Ba": {"effective_coordination_number": 5.47, "oxygen_bond_angstrom": 2.694, "share_of_its_oxygens_on_Si": 0.52, "share_of_its_oxygens_on_Hf": 0.48}, "Dy": {"effective_coordination_number": 5.93, "oxygen_bond_angstrom": 2.319, "share_of_its_oxygens_on_Si": 0.7, "share_of_its_oxygens_on_Hf": 0.3}}, "Si_O_Si_bridges": 43, "oxygens_on_one_Si": 10, "O_O_bonds": 0}, "structure_from_the_learned_potentials": {"cell_angstrom": [10.5, 10.5, 30.0], "elements": "O Si O O Si O O O O O O O Si Si O O Si Si O O Si O O O O O O Si Si O Si Si O Si Si Si O Si O O O Si Si O O O O O Si Si O O Si Si O O O O O O Si O O O O Si O O O O Si O O O O Hf O O Hf O O O O O O O Hf O O O O O O Hf O O O O Hf O O O Hf Hf O O Hf Hf O O O O O O O O Hf O Hf O Hf Hf O Hf O Hf O Hf O Hf Hf O Hf O O Hf O Hf Hf O O Hf O Hf O O O O O Ba Ba O Dy O O Ba Ba Ba Dy O Ba", "tags": "11101010001001110000010010011111101100010101111100010010000101001011001012222211221111222121212211221211112221111112122212222121211121212221121111111111111111111", "positions_angstrom": [[3.061, 3.362, 10.615], [4.111, 8.782, 12.383], [8.895, 2.673, 11.818], [10.174, 3.996, 5.436], [5.693, 3.32, 14.377], [6.128, 1.006, 5.914], [5.286, 1.706, 14.577], [4.032, 7.667, 8.537], [0.287, 7.834, 7.752], [8.171, 8.088, 8.102], [2.981, 0.636, 15.29], [9.475, 1.37, 5.827], [5.433, 10.312, 6.808], [4.289, 3.438, 9.536], [9.759, 8.524, 10.108], [9.488, 10.458, 11.843], [9.619, 8.668, 8.502], [2.504, 10.096, 7.07], [2.319, 4.42, 5.814], [2.261, 8.677, 6.268], [0.765, 8.012, 6.208], [6.824, 7.286, 10.064], [1.303, 0.606, 6.697], [10.314, 9.224, 5.597], [8.192, 8.088, 12.234], [5.412, 8.695, 6.491], [7.575, 3.194, 5.738], [2.462, 3.127, 12.102], [3.907, 0.99, 14.036], [5.362, 4.526, 10.182], [6.829, 7.406, 11.643], [8.309, 1.138, 11.718], [10.299, 4.0, 9.936], [4.936, 7.294, 7.233], [5.365, 4.977, 11.745], [10.183, 3.605, 11.495], [6.409, 2.52, 8.04], [6.594, 1.3, 9.102], [6.242, 6.45, 7.68], [5.068, 1.965, 9.774], [8.523, 5.543, 8.66], [9.615, 8.844, 11.69], [10.264, 0.127, 6.481], [7.762, 1.064, 10.136], [0.922, 2.634, 11.908], [4.368, 10.135, 13.272], [6.774, 5.835, 12.116], [5.677, 8.241, 12.402], [9.132, 2.937, 6.144], [0.816, 5.0, 6.068], [6.099, 10.469, 8.291], [1.951, 7.47, 10.115], [6.217, 2.586, 6.415], [9.75, 4.507, 8.534], [3.014, 7.923, 13.222], [9.269, 3.171, 7.749], [0.504, 5.069, 7.666], [4.152, 6.164, 6.357], [0.719, 6.55, 5.504], [3.791, 9.114, 10.845], [3.755, 4.588, 6.587], [2.385, 4.468, 12.979], [2.544, 9.824, 8.662], [3.454, 4.271, 8.151], [0.207, 8.147, 12.639], [7.463, 6.754, 8.673], [5.424, 3.732, 12.791], [7.247, 0.811, 12.81], [3.888, 0.28, 6.667], [4.923, 3.544, 6.089], [3.028, 8.49, 9.522], [9.679, 10.195, 7.944], [9.159, 0.791, 20.87], [2.711, 2.517, 22.544], [10.485, 2.508, 22.739], [4.115, 7.758, 23.034], [2.743, 0.76, 24.495], [7.995, 0.76, 24.495], [0.034, 4.025, 19.368], [6.639, 7.974, 20.207], [10.479, 6.005, 22.743], [7.989, 4.259, 24.51], [1.246, 7.762, 20.726], [6.654, 0.724, 20.162], [3.789, 7.767, 20.797], [3.589, 7.043, 16.339], [9.362, 4.255, 23.034], [2.739, 4.257, 24.504], [0.304, 0.754, 24.554], [0.517, 4.318, 17.371], [2.703, 6.003, 22.547], [3.704, 2.872, 18.743], [7.952, 6.003, 22.549], [7.595, 6.25, 20.355], [7.962, 2.519, 22.548], [10.486, 9.503, 22.735], [6.172, 5.881, 18.361], [8.907, 6.218, 18.855], [1.453, 2.508, 24.126], [7.992, 7.756, 24.5], [5.806, 9.152, 16.985], [5.551, 7.763, 24.564], [5.476, 7.26, 16.986], [10.258, 0.686, 18.639], [9.055, 2.528, 18.773], [6.602, 4.417, 20.578], [4.115, 4.259, 23.034], [6.704, 2.511, 24.131], [5.232, 9.508, 22.742], [3.491, 0.669, 20.741], [9.101, 7.775, 20.933], [0.092, 0.756, 16.752], [6.408, 2.932, 18.571], [3.943, 4.318, 20.921], [1.028, 2.142, 19.39], [0.301, 7.756, 24.559], [5.071, 4.356, 19.187], [5.555, 0.759, 24.556], [9.367, 7.754, 23.031], [5.548, 4.259, 24.563], [10.32, 7.773, 19.2], [4.121, 0.761, 23.03], [2.74, 7.756, 24.501], [6.699, 6.008, 24.134], [5.236, 2.512, 22.741], [7.697, 2.527, 20.317], [5.228, 6.011, 22.748], [2.542, 9.302, 20.561], [2.71, 9.506, 22.546], [2.471, 6.026, 20.475], [1.815, 6.035, 17.203], [9.142, 4.175, 20.852], [1.452, 9.504, 24.126], [0.67, 7.654, 17.265], [7.962, 9.506, 22.547], [2.692, 2.576, 20.409], [0.298, 4.255, 24.56], [9.372, 0.755, 23.029], [6.702, 9.508, 24.128], [3.388, 5.688, 18.668], [9.041, 9.461, 18.826], [1.448, 6.003, 24.13], [4.586, 4.112, 15.272], [7.791, 9.598, 20.454], [1.673, 5.614, 15.269], [1.466, 4.206, 20.773], [10.246, 5.038, 12.238], [4.183, 5.991, 12.07], [6.509, 6.828, 15.418], [1.298, 9.18, 15.288], [1.531, 2.812, 15.604], [7.206, 3.643, 14.786], [3.652, 5.851, 14.368], [3.128, 1.949, 12.999], [1.221, 9.788, 19.13], [7.926, 4.308, 17.096], [6.815, 9.688, 14.543], [5.055, 0.79, 18.09], [1.63, 6.488, 11.923], [0.894, 5.964, 19.178], [8.606, 5.726, 13.978]]}, "structure_after_r2SCAN": {"cell_angstrom": [10.5, 10.5, 30.0], "elements": "O Si O O Si O O O O O O O Si Si O O Si Si O O Si O O O O O O Si Si O Si Si O Si Si Si O Si O O O Si Si O O O O O Si Si O O Si Si O O O O O O Si O O O O Si O O O O Si O O O O Hf O O Hf O O O O O O O Hf O O O O O O Hf O O O O Hf O O O Hf Hf O O Hf Hf O O O O O O O O Hf O Hf O Hf Hf O Hf O Hf O Hf O Hf Hf O Hf O O Hf O Hf Hf O O Hf O Hf O O O O O Ba Ba O Dy O O Ba Ba Ba Dy O Ba", "tags": "11101010001001110000010010011111101100010101111100010010000101001011001012222211221111222121212211221211112221111112122212222121211121212221121111111111111111111", "positions_angstrom": [[3.03, 3.541, 10.497], [4.183, 8.894, 12.331], [8.966, 2.554, 11.831], [10.174, 3.996, 5.436], [5.821, 3.409, 14.077], [6.128, 1.006, 5.914], [5.298, 1.851, 14.431], [4.032, 7.667, 8.537], [0.287, 7.834, 7.752], [8.171, 8.088, 8.102], [2.788, 1.204, 14.978], [9.475, 1.37, 5.827], [5.433, 10.312, 6.808], [4.312, 3.505, 9.49], [9.763, 8.509, 10.096], [9.503, 10.405, 11.876], [9.619, 8.668, 8.502], [2.504, 10.096, 7.07], [2.319, 4.42, 5.814], [2.261, 8.677, 6.268], [0.765, 8.012, 6.208], [6.845, 7.287, 10.076], [1.303, 0.606, 6.697], [10.314, 9.224, 5.597], [8.22, 8.064, 12.238], [5.412, 8.695, 6.491], [7.575, 3.194, 5.738], [2.558, 3.078, 11.966], [3.919, 1.163, 13.824], [5.373, 4.643, 10.08], [6.838, 7.419, 11.658], [8.298, 1.066, 11.706], [10.27, 3.999, 9.947], [4.936, 7.294, 7.233], [5.408, 5.008, 11.666], [10.232, 3.48, 11.466], [6.409, 2.52, 8.04], [6.594, 1.3, 9.102], [6.242, 6.45, 7.68], [5.074, 2.027, 9.774], [8.523, 5.543, 8.66], [9.615, 8.798, 11.666], [10.264, 0.127, 6.481], [7.768, 1.028, 10.121], [1.009, 2.537, 11.825], [4.343, 10.129, 13.41], [6.782, 5.865, 12.157], [5.714, 8.297, 12.399], [9.132, 2.937, 6.144], [0.816, 5.0, 6.068], [6.099, 10.469, 8.291], [2.037, 7.532, 10.228], [6.217, 2.586, 6.415], [9.75, 4.507, 8.534], [3.032, 8.0, 13.029], [9.269, 3.171, 7.749], [0.504, 5.069, 7.666], [4.152, 6.164, 6.357], [0.719, 6.55, 5.504], [3.917, 9.244, 10.785], [3.755, 4.588, 6.587], [2.511, 4.269, 13.037], [2.544, 9.824, 8.662], [3.454, 4.271, 8.151], [0.206, 8.056, 12.578], [7.463, 6.754, 8.673], [5.509, 3.636, 12.499], [7.187, 0.732, 12.744], [3.888, 0.28, 6.667], [4.923, 3.544, 6.089], [3.077, 8.531, 9.545], [9.679, 10.195, 7.944], [8.4, 1.375, 20.173], [1.915, 3.129, 21.852], [9.69, 3.12, 22.046], [3.32, 8.37, 22.342], [1.948, 1.372, 23.803], [7.199, 1.372, 23.803], [-0.765, 4.652, 18.594], [5.872, 8.546, 19.588], [9.683, 6.617, 22.051], [7.193, 4.871, 23.818], [0.487, 8.34, 20.018], [5.893, 1.319, 19.501], [3.02, 8.382, 20.075], [2.722, 7.938, 15.978], [8.566, 4.867, 22.342], [1.943, 4.869, 23.812], [-0.491, 1.365, 23.862], [-0.298, 4.976, 16.536], [1.907, 6.614, 21.855], [2.942, 3.516, 18.095], [7.157, 6.615, 21.856], [6.855, 6.796, 19.719], [7.166, 3.131, 21.856], [9.69, 10.115, 22.043], [5.469, 6.48, 18.064], [8.203, 6.77, 18.198], [0.657, 3.12, 23.434], [7.196, 8.368, 23.807], [5.202, 9.721, 16.795], [4.755, 8.375, 23.872], [4.478, 7.956, 16.992], [9.478, 1.274, 17.922], [8.304, 3.125, 18.075], [5.826, 4.929, 20.097], [3.319, 4.871, 22.342], [5.908, 3.123, 23.439], [4.436, 10.12, 22.05], [2.669, 1.28, 20.056], [8.356, 8.391, 20.218], [-0.609, 1.259, 16.073], [5.691, 3.559, 17.999], [3.113, 4.92, 20.277], [0.275, 2.761, 18.586], [-0.495, 8.368, 23.867], [4.364, 4.905, 18.676], [4.759, 1.371, 23.864], [8.571, 8.366, 22.339], [4.752, 4.871, 23.871], [9.564, 8.372, 18.48], [3.325, 1.373, 22.338], [1.944, 8.368, 23.809], [5.903, 6.62, 23.442], [4.44, 3.124, 22.049], [6.955, 3.097, 19.653], [4.433, 6.623, 22.056], [1.764, 9.911, 19.857], [1.914, 10.118, 21.854], [1.714, 6.625, 19.784], [1.115, 6.62, 16.515], [8.385, 4.815, 20.133], [0.656, 10.115, 23.434], [-0.2, 8.119, 16.423], [7.166, 10.118, 21.855], [1.87, 3.171, 19.705], [-0.498, 4.867, 23.868], [8.576, 1.367, 22.337], [5.906, 10.12, 23.436], [2.775, 6.342, 18.003], [8.242, 10.038, 18.071], [0.652, 6.615, 23.438], [4.802, 4.334, 14.949], [7.004, 10.183, 19.736], [1.411, 6.078, 14.601], [0.658, 4.815, 20.014], [10.37, 4.855, 12.308], [4.199, 5.963, 12.102], [5.348, 7.211, 15.414], [1.305, 9.54, 14.692], [0.824, 3.164, 14.968], [7.327, 3.782, 14.426], [3.762, 6.178, 14.325], [3.39, 1.772, 12.435], [0.404, 10.332, 18.439], [7.045, 5.069, 16.473], [6.834, 9.859, 14.72], [4.343, 1.53, 17.287], [1.752, 6.387, 11.983], [0.209, 6.575, 18.424], [9.088, 5.975, 13.925]]}, "notes_on_the_results": {"known_limit": "Where our DFT code holds a lanthanide's 4f shell in the core, it uses pslibrary's PAW files with an added f projector. That projector was set by agreement with VASP, so a repeat in VASP isn't wholly independent. "}, "run_times": ["melt and quench of 2 cells with the learned potential PET-MAD, 64 runs (161 atoms): 2,192 to 5,043 s each on 4 vCPUs (AMD EPYC, Intel Xeon).", "r²SCAN relaxation in our DFT code, 128 runs (161 atoms): 113 to 1,314 s each on 16 vCPUs (AMD EPYC, Intel Xeon).", "HSE06 single point in our DFT code, 4 runs (161 atoms): 537 to 1,134 s each on 16 vCPUs (AMD EPYC, Intel Xeon)."]}